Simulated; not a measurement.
{"formula": "SrPdCu", "space_group": "Imma", "property": "electric field gradients and quadrupole couplings", "method": {"name": "r²SCAN", "program": "our DFT code", "known_error": "In our tests on 74 crystals, 83 quadrupole couplings of various elements lay typically 10% from the measured ones, and within 25% four times in five, though small ones can be far off."}, "notes": ["The gradients are for atoms at rest. Vzz is the tensor's principal value of largest size. A coupling is the size of eQVzz/h, for the isotope's tabulated quadrupole moment Q (Stone, IAEA, INDC(NDS)-0833, 2021).", "The gradient at Pd is what is left of large parts that cancel. In our repeats of gradients over 0.3 × 10²¹ V/m² that passed our other checks, our DFT code's and VASP's sizes differed by over a quarter at 3 of 36 sites of Pd and 12 of 55 of Pt."], "caution": "Some of these results are doubtful; see the notes after them.", "values": {"sites": {"Sr": {"Vzz_1e21_V_per_m2": -0.37, "asymmetry": 0.27, "isotope": "87Sr", "quadrupole_coupling_size_MHz": 2.72, "highest_NQR_line_MHz": 0.45}, "Pd": {"Vzz_1e21_V_per_m2": -12.5, "asymmetry": 0.28, "isotope": "105Pd", "quadrupole_coupling_size_MHz": 199, "highest_NQR_line_MHz": 58.8}, "Cu": {"Vzz_1e21_V_per_m2": -5.32, "asymmetry": 0.54, "Vzz_axis": "at 42° to its shortest bond (to Cu)", "isotope": "63Cu", "quadrupole_coupling_size_MHz": 28.3, "highest_NQR_line_MHz": 14.8}}}, "structure": {"cell": {"a": 5.289, "b": 5.71, "c": 7.712}, "sites": [["Sr", "4e", 0, 0.25, 0.6229], ["Pd", "4a", 0, 0, 0], ["Cu", "4c", 0.25, 0.25, 0.25]], "relaxed_in": "r²SCAN", "starting_structure": "a calculated one from the Alexandria database"}, "ground_state": {"method": "r²SCAN", "program": "our DFT code", "energy_above_hull_meV_per_atom": 45, "magnetic_order": "none"}, "notes_on_the_results": {"notes": ["By Löwdin's projections, Cu's d orbitals hold 9.76 electrons, and dxy + dx²−y² − (dxz + dyz)/2 − dz² is +0.02, with z along the axis of Vzz. These counts move charge from anions to cations, so they compare only between sites with like neighbours, and to about 0.03 electron. A positive imbalance makes Vzz more positive, but uneven p orbitals, which aren't counted, often outweigh it.", "At Sr and Pd, a coarser mesh of k-points may change the gradient by up to a quarter, or by 0.04 × 10²¹ V/m² where it is small."]}, "run_times": {"this_property": ["Our DFT code, r²SCAN single point with electric field gradients (6 atoms, 3,456 k-points): 18 s on 16 vCPUs (Intel Xeon).", "Our DFT code, r²SCAN single point with electric field gradients (6 atoms, 1,536 k-points): 26 s on 4 vCPUs (AMD EPYC).", "Our DFT code, r²SCAN single point (6 atoms, 800 k-points): 36 s on 4 vCPUs (Intel Xeon).", "Together these used 8.9 vCPU-minutes."]}}